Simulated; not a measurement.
{"material": "amorphous Si₄₂Al₃₁B₁₆Mg₁₁ oxide", "nominal_atomic_percent": {"Al": 11.68, "B": 6.03, "Mg": 4.14, "O": 62.34, "Si": 15.82}, "how_its_cells_were_made": "The learned potential PET-MAD-S 1.6 cooled 6 melts of about 101 atoms (starting temperature 4000 to 4400 K) at 110 to 120 K/ps, with its pressure corrected to DFT's, to 45% of their starting temperature, and then to 300 K in a few ps. VASP, in r²SCAN+rVV10 without spin, then relaxed each glass's atoms and volume at 0 K. Springs kept the hot anions from pairing. So fast a quench leaves more disorder than a real glass has, and the composition may really crystallise or unmix.", "caution": "Some of these results are doubtful; see the notes after them.", "cell": "Number 2 of 6. One cell's values scatter about the glass's.", "atoms_in_the_cell": {"Al": 12, "B": 6, "Mg": 4, "O": 63, "Si": 16}, "structure": {"method": "A learned potential's quench, last relaxed in r²SCAN+rVV10 by our DFT code.", "cubic_cell_side_angstrom": 10.886, "positions_angstrom": {"Al": [[1.68, 5.77, 1.88], [4.56, 10.07, 0.97], [5.27, 4.96, 6.9], [8.82, 2.91, 2.02], [7.17, 10.73, 0.34], [8.42, 7.46, 4.32], [3.16, 3.42, 2.28], [5.81, 8.36, 4.5], [10.26, 0.32, 6.9], [2.92, 10.68, 9.12], [9.09, 2.53, 9.72], [10.76, 6.84, 7.76]], "B": [[5.95, 0.53, 4.0], [8.73, 0.01, 9.36], [6.83, 9.36, 8.52], [8.59, 4.63, 3.75], [5.27, 5.49, 0.22], [2.95, 6.13, 10.4]], "Mg": [[1.67, 9.25, 6.18], [10.21, 10.23, 1.26], [10.11, 7.19, 0.28], [3.7, 3.25, 9.64]], "O": [[3.28, 10.01, 2.18], [10.78, 5.23, 8.35], [0.91, 2.1, 4.35], [9.89, 3.1, 0.44], [0.17, 5.55, 0.73], [10.45, 2.62, 8.69], [9.82, 10.1, 9.96], [7.37, 10.16, 9.54], [5.7, 3.76, 5.74], [4.05, 5.22, 10.48], [5.88, 10.18, 3.94], [0.06, 8.45, 1.68], [8.96, 0.48, 8.07], [3.3, 5.16, 2.67], [10.04, 0.32, 5.14], [6.38, 4.97, 10.53], [4.98, 6.94, 3.87], [5.6, 4.34, 3.21], [7.51, 8.23, 8.26], [8.31, 5.76, 4.38], [2.53, 0.04, 4.61], [3.36, 2.25, 3.48], [7.92, 3.55, 8.99], [1.53, 7.32, 7.02], [2.49, 6.71, 0.61], [7.26, 7.99, 5.6], [9.6, 1.5, 2.72], [8.29, 7.41, 0.79], [5.18, 3.98, 8.37], [2.96, 1.57, 8.76], [4.09, 10.31, 10.27], [3.67, 5.62, 6.75], [1.35, 3.73, 10.12], [0.87, 6.43, 3.23], [10.88, 9.57, 7.41], [1.49, 3.76, 1.74], [3.13, 2.07, 6.07], [7.22, 8.12, 3.16], [9.26, 6.96, 6.87], [7.16, 2.75, 1.46], [1.43, 10.0, 9.66], [6.64, 5.99, 7.2], [3.12, 10.06, 7.43], [2.41, 6.19, 9.15], [4.05, 7.79, 8.07], [5.35, 6.19, 1.37], [8.42, 1.04, 10.43], [4.56, 8.79, 5.66], [5.8, 2.43, 10.1], [6.0, 1.79, 4.03], [1.81, 3.55, 7.63], [10.73, 7.78, 9.3], [6.07, 9.1, 0.93], [0.97, 1.03, 7.04], [0.7, 0.03, 2.77], [5.75, 9.81, 7.86], [9.37, 4.42, 2.68], [9.93, 8.21, 4.13], [5.75, 0.66, 1.13], [8.28, 9.97, 1.5], [4.28, 2.92, 1.05], [1.55, 8.78, 3.96], [7.9, 3.43, 4.13]], "Si": [[5.77, 2.28, 0.84], [6.42, 3.79, 9.38], [4.44, 9.11, 7.21], [2.18, 1.99, 7.38], [0.1, 9.37, 9.05], [2.47, 1.69, 4.66], [6.29, 3.43, 4.35], [0.4, 3.99, 0.54], [7.47, 8.48, 1.59], [2.92, 6.68, 7.67], [7.67, 7.19, 7.02], [0.31, 7.91, 3.2], [0.57, 3.85, 8.63], [2.11, 10.13, 3.24], [10.67, 1.03, 3.83], [4.83, 5.75, 2.86]]}}, "density": {"method": "The volume that VASP's r²SCAN+rVV10 gave after the learned potential's quench.", "known_error": "It was 4% from the measured density (root mean square) in 45 oxide glasses and dense films.", "g_per_cm3": 2.5}, "thermal_conductivity": {"method": "Calculated by the harmonic theory of Allen and Feldman, in r²SCAN+rVV10 without spin, by our plane-wave PAW DFT code. That relaxed the cell's atoms again at its volume, to 0.003 eV/Å, and found its force constants by perturbation theory, at 500 eV and Γ. They were interpolated to 4×4×4 wavevectors, with the long-ranged forces of the Born charges. A mode's diffusivity sums its couplings to the others by the heat flux, and we gave that sum's delta function a Gaussian's standard deviation of 1.5 meV, which is four spacings of the lower half of the modes. The modes have Bose–Einstein statistics, and the structure is frozen at every temperature. Anharmonicity, the long free paths of sound waves, any electrons' heat and a film's interfaces are left out.", "known_error": "It usually reads low, and it failed its check on films. For about 55 bulk oxide glasses at room temperature, it gave a median 0.8 of the measured value, and 0.65 to 1.1 for eight in ten. About a quarter of those were measured as diffusivities, which we multiplied by our own heat capacities. For 19 oxide and nitride films the median was 0.8 too, but that range was 0.5 to 1.6, and it predicted the changes between one laboratory's films no better than assuming none. In–Zn and In–Ga–Zn oxides read 0.45 to 0.75, and no oxide of Hf or Zr could be checked. Other temperatures are nearly unchecked, and the cold values can be much lower still, as Si₃N₄'s was at 100 K.", "at_300_k_w_per_m_k": 0.88, "along_x_y_and_z_at_300_k_w_per_m_k": [0.972, 0.819, 0.848], "by_temperature_w_per_m_k": {"100 K": 0.421, "150 K": 0.599, "200 K": 0.724, "250 K": 0.814, "300 K": 0.88, "400 K": 0.967, "500 K": 1.02, "600 K": 1.05}}, "dielectric_response": {"method": "Perturbation theory in r²SCAN+rVV10 by our DFT code, on a shifted 2×2×2 mesh, with the ions' part from the harmonic modes at Γ. One soft mode can dominate that part in a cell.", "known_error": "These weren't themselves checked against measurements. In 356 oxide cells both constants were a median 2% above those of a method in VASP, whose static constant erred by about 25% against measured oxides. That one was 1.6 to 1.8 times too high for five of nine films with much La or Zr, and only 0.4 to 0.6 of the four highest measured constants, those of Nb₂O₅, SrTa₂O₆, LaLuO₃ and a bismuth borate.", "electronic_dielectric_constant": 2.39, "static_dielectric_constant": 6.15, "mean_born_charges_e": {"Al": 2.77, "B": 2.13, "Mg": 2.11, "O": -1.64, "Si": 3.07}}, "notes_on_the_results": {"caution": ["In this cell, as last relaxed in r²SCAN+rVV10 by our DFT code, boron has only two neighbours within 2 Å at 1 of 6 sites. The learned potential's fast quench often leaves such atoms, which a real glass needn't have. In r²SCAN+rVV10, cells with them typically have a harmonic mode at 1,800 to 2,100 cm⁻¹, which cells without them lack."]}, "run_times": ["r²SCAN+rVV10 relaxation, perturbation theory with a field and Allen–Feldman sums in our DFT code (101 atoms): 357 s on 16 vCPUs (AMD EPYC)."]}